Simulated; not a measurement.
{"formula": "C6H15N3O7", "space_group": "C2/c", "property": "band gap", "method": {"name": "HSE06, without phonons or spin–orbit coupling, but for the values that name the coupling", "program": "dft", "known_error": "In our tests on crystals of molecules or rare-gas atoms, HSE06's gap was 2 to 4.6 eV narrower than our G₀W₀'s and 3.8 narrower than one measured band gap, though 0.3 above one edge of absorption."}, "notes": ["The nitrate ion also absorbs light near 4.1 eV, by an excitation within the ion, which a band gap leaves out (in water at 303 nm: Holliman et al., 2017, Sci. Rep. 7, 11105).", "HSE06's band edges were sought on its k-mesh, at points where the ground state's bands lie at or near their edges, and where its own levels pointed to a narrower gap. So a place that symmetry doesn't fix is usually taken from those bands, and is only rough.", "Coordinates of k are in the reciprocal axes of the conventional cell."], "structure": {"cell": {"a": 19.227, "b": 5.179, "c": 10.797, "beta": 112.81}, "sites": [["C", "8f", 0.0916, 0.195, 0.5533], ["C", "8f", 0.1319, 0.048, 0.6822], ["C", "8f", 0.1821, 0.2188, 0.7947], ["H", "4c", 0.25, 0.25, 0], ["H", "8f", 0.0531, 0.0716, 0.4753], ["H", "8f", 0.0601, 0.358, 0.5691], ["H", "8f", 0.0902, 0.0426, 0.2142], ["H", "8f", 0.1177, 0.4367, 0.4256], ["H", "8f", 0.1663, 0.1091, 0.1686], ["H", "8f", 0.1695, 0.1615, 0.4606], ["H", "8f", 0.1887, 0.3984, 0.574], ["O", "4e", 0, 0.3338, 0.25], ["O", "8f", 0.0491, 0.303, 0.8442], ["O", "8f", 0.1931, 0.4477, 0.7772], ["O", "8f", 0.2132, 0.104, 0.9112], ["N", "4e", 0, 0.5749, 0.25], ["N", "8f", 0.1459, 0.3038, 0.4995]], "relaxed_in": "r²SCAN+rVV10", "starting_structure": "a measured one from the Crystallography Open Database"}, "values": {"band_gap_eV": 5.66, "gap_type": "indirect", "valence_top_at": "zone-boundary point k = (0.5, 0.5, 0)", "conduction_bottom_at": "zone-boundary point k = (1, 0, 0)", "least_direct_gap_eV": 5.7, "least_direct_gap_at": "near k = (1, 0.4, 0)", "band_gap_with_spin_orbit_eV": 5.66}, "ground_state": {"method": "r²SCAN+rVV10", "program": "dft", "energy_above_hull_meV_per_atom": 236, "band_gap_eV": 4.14, "magnetic_order": "none"}, "notes_on_the_results": {"notes": ["Spin–orbit coupling doesn't change the gap in r²SCAN on this structure, and so is taken not to change HSE06's.", "The remaining notes are on the crystal's structure and ground state.", "Its volume ends 6% smaller than in the measured structure from which it began. The calculation leaves out thermal and zero-point expansion."]}, "run_times": {"this_property": ["HSE06 single point with band energies (62 atoms, 15 k-points, bands at 7 k-points): 40 s on 16 vCPUs (Intel Xeon).", "r²SCAN single point, 2 runs (62 atoms): 7 s (24 k-points) and 18 s (80 k-points) on 16 vCPUs (Intel Xeon).", "r²SCAN single point with band energies, 2 runs (62 atoms, 24 k-points): 19 s (bands at 30 k-points) and 24 s (bands at 62 k-points) on 16 vCPUs (Intel Xeon).", "r²SCAN+SOC single point with band energies (62 atoms, 24 k-points, with a search for the band edges over many further k-points): 43 s on 16 vCPUs (Intel Xeon).", "Together these used 40 vCPU-minutes.", "Of these, the runs added for a study of the band edges with spin–orbit coupling (methods run: r²SCAN, r²SCAN+SOC) used 30 vCPU-minutes.", "A calculation may also rest on runs that weren't added for it."]}}